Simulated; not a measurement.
{"formula": "Cd4TeSe2S", "space_group": "I-42m", "property": "point defect", "of": {"defect": "F on Te's site"}, "method": {"name": "r²SCAN+rVV10 supercell at one k-point, searched from several starting structures in PBEsol, corrected for its size, and set against HSE06's band edges", "program": "VASP 6.6.1, with our DFT code for the band edges and the permittivity, and pydefect 0.10.1 for the correction"}, "notes": ["Charges from +1 to −1 were calculated, in a supercell of 48 atoms whose images lie 11.5 Å apart. There, at one mean-value k-point, away from Γ, VASP relaxed eleven defect structures with PBEsol, and then, with r²SCAN+rVV10, the best at each charge that the defect held. A relaxation stops, often at its first step in the second functional, once it is predicted to gain under 4 meV more in the first or 8 meV in the second, and that gain is counted. One that runs out of steps may have up to 50 meV left. The size correction (after Kumagai and Oba) uses a static permittivity of 10.0.", "F₂ is taken as no richer than at 1000 K and 1 bar, and all else is at 0 K.", "The remaining notes are on the crystal's structure and ground state.", "Without spin–orbit coupling, a narrow gap in r²SCAN+rVV10 of a compound of Sb, Te, Hg or Tl can be too wide as well as too narrow.", "With spin–orbit coupling a gap in r²SCAN+rVV10 is usually too narrow, so it needn't be nearer the real one than the gap without."], "caution": "Some of these results are doubtful; see the notes after them.", "structure": {"cell": {"a": 6.148, "c": 12.239}, "sites": [["Cd", "8i", 0.2318, 0.2318, 0.6266], ["Te", "2a", 0, 0, 0], ["Se", "4d", 0, 0.5, 0.25], ["S", "2b", 0, 0, 0.5]], "relaxed_in": "r²SCAN+rVV10", "starting_structure": "a calculated one from the Alexandria database"}, "values": {"host_band_gap_eV": 1.56, "stable_charges": [1, -1], "further_charges_may_be_stable": true, "transition_levels": [{"charges": "+1/-1", "above_valence_band_eV": 1.49, "below_conduction_band_eV": 0.07}], "formation_energy_with_fermi_level_at_valence_band_top_eV": {"+1": 0.05, "-1": 3.02}, "formation_energy_with_fermi_level_in_mid_gap_eV": 0.83, "growth_for_these_energies": {"favours_the_defect": "most", "chemical_potentials_from_elements_at_0_K_eV": {"F": -3.79, "Te": -1.03}, "in_equilibrium_with": ["the phases into which the crystal would decompose, in its place", "elemental Cd", "solid CdTe from the Materials Project", "solid CdF₂ from the Materials Project"]}}, "ground_state": {"method": "r²SCAN+rVV10", "program": "our DFT code", "energy_above_hull_meV_per_atom": 11, "magnetic_order": "none"}, "notes_on_the_results": {"notes": ["Aligned by the mean electrostatic potential, HSE06's valence-band top lies 0.26 eV below r²SCAN+rVV10's, and its conduction-band bottom 0.22 eV above r²SCAN+rVV10's, whose gap is 1.07 eV with the supercell's settings. These values leave out spin–orbit coupling, which narrows the ground state's gap by 0.12 eV. Unless it is said below, a deep level stays put while those edges move, so its depth changes by that edge's shift.", "The level (+1/−1) takes more than one electron at once, but there the charge 0 lies 0.05 eV higher by a hydrogen-like estimate, so near that a negative U isn't shown.", "At a charge of +1, it has 3 Cd at 2.40 Å, where Te had 4 Cd at 2.80 Å (of which 1 Cd is now 3.90 Å away), and lies 0.6 Å off the site. At a charge of −1, it has 3 Cd at 2.22 to 2.70 Å, where Te had 4 Cd at 2.80 Å (of which 1 Cd is now 3.23 Å away), and lies 1.2 Å off the site, and one Cd atom has moved 1.0 Å towards the defect's site.", "These energies put the crystal 11 meV per atom above its competing phases of other formulas, which is within the functional's error, so it is taken as level with them, which narrows the chemical potentials' range or fixes them.", "The level (+1/−1) lies so near the conduction-band bottom that the charge −1 may not be stable. Only the nearest neighbours are listed, so longer bonds may be left out."], "on_the_method": {"known_error": "Twenty donors' levels were 0.15 eV from measured ones on average, but the seven deeper than 0.1 eV were 0.4 off and the worst 1.4; formation energies were 0.5 eV off for Schottky and Frenkel pairs, nearly all in halides, and a like calculation of neutral oxygen vacancies was 0.8 eV off."}}, "run_times": {"this_property": ["Our DFT code, r²SCAN single point, 2 runs (8 atoms): 5 s (36 k-points) and 15 s (200 k-points) on 4 vCPUs (AMD EPYC).", "Our DFT code, r²SCAN single point with band energies, 2 runs (8 atoms, 36 k-points): 4 s (bands at 3 k-points) and 19 s (bands at 49 k-points) on 4 vCPUs.", "Our DFT code, HSE06 single point (8 atoms, 75 k-points): 49 s on 16 vCPUs (AMD EPYC).", "Our DFT code, r²SCAN single point with band energies (8 atoms, 75 k-points, bands at 4 k-points): 10 s on 4 vCPUs (AMD EPYC).", "Our DFT code, r²SCAN DFPT Γ-point phonons, permittivity and Born charges with their ground state (8 atoms, 5×5×5 k-mesh, 7×7×7 k-mesh for the density and further k-points of its own for the field's response): 66 s on 16 vCPUs (AMD EPYC).", "pydefect, finite-size charge corrections, 9 runs: 2 to 3 s each on 4 vCPUs (AMD EPYC), summing to 20 s.", "Its runs, timed or not, include those on the perfect crystal, and any on an element, but not those behind its hull of competing phases."]}}